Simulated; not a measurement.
{"formula": "La4IrSn8", "space_group": "Pmm2", "property": "relaxed structure and formation energy", "method": {"name": "r²SCAN", "program": "dft", "known_error": "On alloys and other crystals with few anions or none in our tests, it missed measured formation enthalpies by 0.05 eV per atom and volumes by 1.5% on average."}, "notes": ["A learned potential took the relaxation's first steps, and DFT finished it. No distortion of lower symmetry was looked for, except any that an order of spins or orbitals brings, so the crystal may be unstable against one.", "The values with spin–orbit coupling rest on a further run, with no atom moved. All the others leave it out.", "The hull is built from a list of measured and predicted phases of these elements, in the same method. Most of those were relaxed by a learned potential and then loosely by DFT, which in a few left the potential's cell as it was.", "In our tests the cohesive energies of 22 transition metals missed by 0.4 eV per atom on average, and a compound carries its elements' errors in proportion.", "The states at the Fermi level are averaged over about 0.1 eV.", "A label such as La1 counts that element's sites, in the structure's order.", "The formation energy is relative to double hcp La, fcc Ir and grey Sn.", "Our list of phases has no other structure of this formula, so none was compared.", "r²SCAN puts grey tin, the reference for Sn, about 0.1 eV per atom too far below white tin, the metal (against the real difference in Mehl et al., arXiv:2010.07168). So a metal's formation energy can be about 0.1 eV too high for each Sn atom, as our fit to measured intermetallics also finds, with a wide scatter. That changes its energy above the hull only where elemental Sn is a competing phase."], "values": {"formation_energy_eV_per_atom": -0.713, "energy_above_hull_meV_per_atom": 43, "cohesive_energy_eV_per_atom": 4.48, "band_gap_eV": 0.0, "states_at_fermi_level_per_eV_per_atom": 0.51, "unenhanced_sommerfeld_coefficient_mJ_per_K2_per_mol_of_atoms": 1.2, "density_g_per_cm3": 7.59, "volume_Å3_per_atom": 28.58, "magnetic_order": "none", "formation_energy_with_spin_orbit_eV_per_atom": -0.715, "band_gap_with_spin_orbit_eV": 0.0, "states_at_fermi_level_with_spin_orbit_per_eV_per_atom": 0.49, "dimensions_of_bonding": 3, "is_polar": true, "nearest_neighbours_Å": {"Ir–Sn": 2.59, "Sn–Sn": 2.91, "La–Sn": 3.3}, "neighbours": {"La1": "10 Sn (2 at 3.30, 6 at 3.34 and 2 at 3.63 Å)", "La2 and La3": "10 Sn at 3.33 to 3.62 Å", "La4": "10 Sn at 3.43 to 3.80 Å and 4 Ir at 3.52 Å", "Ir": "5 Sn (1 at 2.59, 2 at 2.63 and 2 at 2.66 Å) and 4 La at 3.52 Å", "Sn1 and Sn8": "4 Sn at 3.22 Å and 4 La at 3.44 to 3.47 Å", "Sn2": "1 Ir at 2.59 Å, 2 Sn at 2.91 Å and 6 La (4 at 3.43 and 2 at 3.53 Å)", "Sn3 and Sn7": "2 Sn at 2.96 Å (99° apart) and 6 La at 3.34 to 3.63 Å", "Sn4 and Sn6": "2 Ir at 2.63 to 2.66 Å (118 to 119° apart), 4 Sn at 3.22 Å and 4 La at 3.30 to 3.60 Å", "Sn5": "2 Sn at 2.91 Å (101° apart) and 6 La (4 at 3.33 and 2 at 3.80 Å)"}, "lowest_mixture_of_other_formulas": [{"formula": "La2IrSn4", "space_group": "Pnma", "share_of_atoms": 0.538, "formation_energy_eV_per_atom": -0.782, "structure_is_by_analogy": true}, {"formula": "La3Sn5", "space_group": "Fdd2", "share_of_atoms": 0.246, "formation_energy_eV_per_atom": -0.801, "structure_is_by_analogy": true}, {"formula": "La2Sn5", "space_group": "Cmmm", "share_of_atoms": 0.215, "formation_energy_eV_per_atom": -0.641, "structure_is_from": "the Materials Project"}], "energy_above_that_mixture_meV_per_atom": 43}, "structure": {"cell": {"a": 4.511, "b": 4.597, "c": 17.917}, "sites": [["La", "1a", 0, 0, 0], ["La", "1b", 0, 0.5, 0.4957], ["La", "1c", 0.5, 0, 0.2056], ["La", "1d", 0.5, 0.5, 0.711], ["Ir", "1a", 0, 0, 0.7898], ["Sn", "1a", 0, 0, 0.353], ["Sn", "1a", 0, 0, 0.6453], ["Sn", "1b", 0, 0.5, 0.1568], ["Sn", "1b", 0, 0.5, 0.865], ["Sn", "1c", 0.5, 0, 0.5424], ["Sn", "1c", 0.5, 0, 0.8653], ["Sn", "1d", 0.5, 0.5, 0.0495], ["Sn", "1d", 0.5, 0.5, 0.3484]], "relaxed_in": "r²SCAN", "before_relaxation": {"source": "a calculated one from the Alexandria database", "space_group": "Pmm2", "cell": {"a": 4.551, "b": 4.642, "c": 17.408}, "sites": [["La", "1a", 0, 0, 0], ["La", "1b", 0, 0.5, 0.4899], ["La", "1c", 0.5, 0, 0.1985], ["La", "1d", 0.5, 0.5, 0.7042], ["Ir", "1a", 0, 0, 0.785], ["Sn", "1a", 0, 0, 0.3465], ["Sn", "1a", 0, 0, 0.6357], ["Sn", "1b", 0, 0.5, 0.1607], ["Sn", "1b", 0, 0.5, 0.8625], ["Sn", "1c", 0.5, 0, 0.5247], ["Sn", "1c", 0.5, 0, 0.8636], ["Sn", "1d", 0.5, 0.5, 0.0428], ["Sn", "1d", 0.5, 0.5, 0.3415]]}}, "notes_on_the_results": {"notes": ["No lower state came from starting with parallel spins."]}, "run_times": {"relaxation_and_ground_state": ["The learned potential PET-MAD, first guess at the structure, which DFT may not use (13 atoms): 12 s on 4 vCPUs (AMD EPYC).", "r²SCAN single point, 4 runs (13 atoms): from 22 s (80 k-points, light settings) to 2.0 min (80 k-points, spin-polarised, light settings) on 4 vCPUs (AMD EPYC), summing to 4.4 min.", "r²SCAN single point (13 atoms, 224 k-points): 19 s on 16 vCPUs (AMD EPYC).", "r²SCAN relaxation (13 atoms, 112 k-points, 6 steps): 63 s on 16 vCPUs (AMD EPYC).", "r²SCAN single point with band energies (13 atoms, 140 k-points, bands at 138 k-points): 37 s on 16 vCPUs (AMD EPYC).", "r²SCAN single point with density of states (13 atoms, 50 k-points, 400-point k-mesh for the density of states): 20 s on 16 vCPUs (AMD EPYC).", "r²SCAN+SOC single point with density of states (13 atoms, 50 k-points, 400-point k-mesh for the density of states): 3.8 min on 16 vCPUs (AMD EPYC).", "Together these used 1.9 vCPU-hours."]}}